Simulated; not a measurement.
{"formula": "ScHf2Co4Ge4", "space_group": "Immm", "property": "magnetic ground state among collinear orders", "method": {"name": "r²SCAN", "program": "dft", "known_error": "On metals of V to Ni other than oxides and halides in our tests, it told rightly whether a magnet has a net moment or is an antiferromagnet in 82 of 96, made strong magnets' net moments 14% too large on average, and gave moments to 13 of 22 that have no magnetic order. Its competing phases and elements may have used any of our builds. Put on one zero, their energies agreed within 0.13 meV per atom in nine of ten, but about one magnetic run in fifty ended in another state."}, "notes": ["The moments are spins alone, and a site's is that within a sphere whose radius is about 0.4 of its atom's shortest bond.", "The values with spin–orbit coupling rest on a further run, with no atom moved and the spins started along c. All the others leave it out.", "Plain r²SCAN's moments in the antiferromagnetic metals that we tested were about right where the measured ones are large, but 1 to 2 μB too high where those are about 2 μB or less. Plain r²SCAN also gives moments, small or large, to many metals that have no magnetic order."], "caution": "Some of these results are doubtful; see the notes after them.", "values": {"magnetic_order": "antiferromagnetic", "kind_of_order_is_decided_in_this_method": true, "net_moment_μB_per_formula_unit": 0.0, "site_moments_μB": {"Co": [0.95, -0.95]}, "with_spin_orbit": {"sizes_of_spin_moments_μB": {"Co": 0.95}}, "without_it_on_the_same_k_points": {"sizes_of_spin_moments_μB": {"Co": 0.96}}, "list_of_orders": [{"order": "the ground state's order (spins opposed in none of the Co–Co pairs at 2.61 Å, half at 2.76 Å, all at 3.96 Å and none at 4.52 Å)", "energy_meV_per_magnetic_atom": -12.7}, {"order": "spins opposed in all of the Co–Co pairs at 2.61 Å, none at 2.76 Å, all at 3.96 Å and all at 4.52 Å", "energy_meV_per_magnetic_atom": -10.8}, {"order": "spins opposed in none of the Co–Co pairs at 2.61 Å, half at 2.76 Å, all at 3.96 Å and all at 4.52 Å", "energy_meV_per_magnetic_atom": -8.3}, {"order": "parallel spins (0.6 μB on Co)", "energy_meV_per_magnetic_atom": 0}]}, "structure": {"cell": {"a": 3.842, "b": 6.583, "c": 12.841}, "sites": [["Sc", "2a", 0, 0, 0], ["Hf", "4j", 0.5, 0, 0.3698], ["Co", "8l", 0, 0.2997, 0.3234], ["Ge", "4h", 0, 0.1962, 0.5], ["Ge", "4i", 0, 0, 0.2152]], "relaxed_in": "r²SCAN", "starting_structure": "a calculated one from the Open Quantum Materials Database"}, "ground_state": {"method": "r²SCAN", "program": "dft", "energy_above_hull_meV_per_atom": 0}, "notes_on_the_results": {"notes": ["By their coarse meshes of k-points, the list's energies can be several meV off.", "Spins are parallel out to 2.64 Å, and opposed in half of the Co–Co pairs at 2.77 Å and in all at 3.84 Å. The spins form (110) layers 1.3 to 2.0 Å apart, two up and two down.", "This is the lowest state found from 18 collinear starts. The list's distances and energies, per Co, are from rougher runs with fewer k-points, on the structure relaxed from parallel spins. With the two compared states relaxed and with the full k-points, this state lies 14.7 meV per Co below parallel spins. The list leaves out further states, from +3.5 up."]}}